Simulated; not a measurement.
{"formula": "BaPO3F", "space_group": "P2_1/c", "property": "effective masses", "method": {"name": "r²SCAN without spin–orbit coupling or phonons, as the bare bands' conductivity masses, averaged over each edge's carriers at 300 K", "program": "The DFT code and BoltzTraP2 26.3.1", "known_error": "We have no test on bands as narrow as its holes', whose masses depend strongly on the functional, and whose real carriers often hop as small polarons, while in our tests the electrons' masses of 12 semiconductors were 8% off HSE06's."}, "notes": ["A carrier's mass is the harmonic mean over directions.", "The distance to the next band is the least at one k-point, among the states within 0.1 eV of the edge.", "Coordinates of k are in the reciprocal axes of the conventional cell.", "The remaining notes are on the crystal's structure and ground state.", "The gap in r²SCAN is typically 20 to 30% too narrow, by our tests."], "structure": {"cell": {"a": 9.307, "b": 8.716, "c": 9.178, "beta": 104.63}, "sites": [["Ba", "4e", 0.0263, 0.1768, 0.1905], ["Ba", "4e", 0.4307, 0.6778, 0.7897], ["P", "4e", 0.2221, 0.5715, 0.0321], ["P", "4e", 0.2774, 0.0578, 0.9805], ["O", "4e", 0.114, 0.0932, 0.9164], ["O", "4e", 0.1446, 0.6873, 0.1074], ["O", "4e", 0.164, 0.5666, 0.8624], ["O", "4e", 0.3237, 0.5993, 0.4424], ["O", "4e", 0.3338, 0.1023, 0.1442], ["O", "4e", 0.3895, 0.5723, 0.0853], ["F", "4e", 0.1763, 0.0934, 0.5859], ["F", "4e", 0.3582, 0.1786, 0.8933]], "relaxed_in": "r²SCAN", "starting_structure": "a calculated one from the Materials Project"}, "values": {"electron_mass_mₑ": 0.5, "electron_masses_by_direction_mₑ": {"at 2° from [101]": 0.47, "along b": 0.5, "at 3° from [10−1]": 0.51}, "electron_density_of_states_mass_mₑ": 0.49, "effective_density_of_conduction_states_at_300_K_per_cm3": 8.6e+18, "conduction_bottom_at": "Γ", "distance_to_the_next_conduction_band_eV": 0.68, "hole_mass_mₑ": 14, "hole_masses_by_direction_mₑ": {"at 4° from [101]": 7.2, "at 3° from [10−1]": 22, "along b": 34}, "hole_density_of_states_mass_mₑ": 13, "effective_density_of_valence_states_at_300_K_per_cm3": 1.2e+21, "valence_top_at": "near k = (0, 0.28, 0)", "distance_to_the_next_valence_band_eV": 0.0}, "ground_state": {"method": "r²SCAN", "program": "dft", "energy_above_hull_meV_per_atom": 0, "magnetic_order": "none"}, "notes_on_the_results": {"notes": ["The valence band comes within 0.02 eV of its top at Γ too."]}, "run_times": {"this_property": ["r²SCAN single point with band energies, 6 runs (48 atoms, 18 k-points): from 10 s (bands at 1 k-point) to 2.0 min (bands at 168 k-points) on 16 vCPUs (AMD EPYC), summing to 7.3 min.", "BoltzTraP2, band interpolation and Boltzmann transport (48 atoms, 9 bands, 305 irreducible k-points): 5 s on 4 vCPUs (AMD EPYC).", "Together these used 1.9 vCPU-hours."]}}